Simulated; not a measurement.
{"formula": "K2NaAgCl4", "space_group": "Imma", "property": "band gap", "method": {"name": "HSE06, without phonons or spin–orbit coupling, but for the values that name the coupling", "program": "dft"}, "notes": ["Coordinates of k are in the reciprocal axes of the conventional cell."], "structure": {"cell": {"a": 8.211, "b": 8.364, "c": 11.745}, "sites": [["K", "4a", 0, 0, 0], ["K", "4c", 0.25, 0.25, 0.25], ["Na", "4d", 0.25, 0.25, 0.75], ["Ag", "4b", 0, 0, 0.5], ["Cl", "8h", 0, 0.0196, 0.74], ["Cl", "8i", 0.2278, 0.25, 0.5096]], "relaxed_in": "r²SCAN+rVV10", "starting_structure": "a calculated one from the Alexandria database"}, "values": {"band_gap_eV": 4.61, "gap_type": "indirect", "valence_top_at": "zone-boundary point k = (0.5, 0, 0.5)", "conduction_bottom_at": "Γ", "least_direct_gap_eV": 4.72, "least_direct_gap_at": "Γ", "band_gap_with_spin_orbit_eV": 4.58}, "ground_state": {"method": "r²SCAN+rVV10", "program": "dft", "energy_above_hull_meV_per_atom": 27, "band_gap_eV": 3.57, "magnetic_order": "none"}, "notes_on_the_results": {"notes": ["The gap with spin–orbit coupling is HSE06's, less the 0.03 eV that the coupling takes from the gap in r²SCAN on this structure."], "on_the_method": {"known_error": "In our tests on ten ionic halides to which it gave 4 to 6 eV, HSE06 was 1.1 to 2.6 eV narrower than the measured band gap."}}, "run_times": {"this_property": ["HSE06 single point with band energies (16 atoms, 16 k-points, bands at 3 k-points): 30 s on 16 vCPUs (Intel Xeon).", "r²SCAN single point, 2 runs (16 atoms): 9 s (3×3×3 k-mesh) and 16 s (5×5×5 k-mesh) on 4 vCPUs (Intel Xeon).", "r²SCAN single point with band energies (16 atoms, 3×3×3 k-mesh, bands at 55 k-points): 14 s on 16 vCPUs (Intel Xeon).", "r²SCAN single point with band energies, 2 runs (16 atoms, 3×3×3 k-mesh): 10 s (bands at 11 k-points) and 12 s (bands at 20 k-points) on 4 vCPUs (AMD EPYC).", "r²SCAN+SOC single point with band energies (16 atoms, 3×3×3 k-mesh, with a search for the band edges over many further k-points): 18 s on 16 vCPUs (Intel Xeon).", "Together these used 20 vCPU-minutes.", "Of these, the runs added for a study of the band edges with spin–orbit coupling (methods run: r²SCAN, r²SCAN+SOC) used 12 vCPU-minutes.", "A calculation may also rest on runs that weren't added for it."]}}